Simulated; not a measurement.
{"formula": "Na2PtH6", "space_group": "Fm-3m", "property": "point defect", "of": {"defect": "interstitial Na"}, "method": {"name": "HSE06 supercell at one k-point, with the atoms held where r²SCAN left them after a search in PBEsol, and corrected for its size", "program": "VASP 6.6.1, with our DFT code for the band gap and the permittivities, and pydefect 0.10.1 for the correction"}, "notes": ["Charges from +1 to −1 were calculated, in a supercell of 72 atoms whose images lie 10.3 Å apart. There, at one mean-value k-point, away from Γ, VASP relaxed seven defect structures with PBEsol, and then, with r²SCAN, the best at each charge that the defect held. A relaxation stops, often at its first step in the second functional, once it is predicted to gain under 4 meV more in the first or 8 meV in the second, and that gain is counted. One that runs out of steps may have up to 50 meV left. The size correction (after Kumagai and Oba) uses a static permittivity of 6.6.", "This method can miss carriers that trap themselves on low-spin Co in its oxides, so it may miss one on Pt here, and a shallow level may in truth be deep.", "Only its likeliest places were calculated, so a lower one may have been missed. Only the nearest neighbours are listed, so longer bonds may be left out.", "A shallow level's depth isn't the hybrid's own, since the model takes its mass and permittivity from the study in r²SCAN. In such a compound of Pt, HSE06's gap may be too wide as well as too narrow, and the levels' depths err with it.", "The remaining notes are on the crystal's structure and ground state.", "The gap in r²SCAN is typically 20 to 30% too narrow, by our tests.", "With spin–orbit coupling a gap in r²SCAN is usually too narrow, so it needn't be nearer the real one than the gap without."], "values": {"host_band_gap_eV": 4.61, "stable_charges": [1, 0], "transition_levels": [{"charges": "+1/0", "above_valence_band_eV": 4.48, "below_conduction_band_eV": 0.13, "kind": "shallow donor"}]}, "structure": {"cell": {"a": 7.266}, "sites": [["Na", "8c", 0.25, 0.25, 0.25], ["Pt", "4a", 0, 0, 0], ["H", "24e", 0.2251, 0, 0]], "relaxed_in": "r²SCAN", "starting_structure": "a calculated one from the Materials Project"}, "ground_state": {"method": "r²SCAN", "program": "our DFT code", "energy_above_hull_meV_per_atom": 0, "magnetic_order": "none"}, "notes_on_the_results": {"notes": ["VASP then ran HSE06 on three of the defect's structures and on the perfect cell, with the atoms held. Those are the states that were stable in r²SCAN or might become so, and the hybrid hasn't tested any other charge. The valence-band top is the perfect cell's highest level, moved by r²SCAN's step from its k-point to the true top, and the gap of 4.6 eV is HSE06's by our DFT code. These values leave out spin–orbit coupling, which narrows the ground state's gap by 0.15 eV.", "As the Fermi level rises through the gap, the defect's charge goes from +1 to 0. (+1/0) is shallow: no deeper state of its electron was found, and a hydrogen-like model with a calculated band mass of 0.42 free-electron masses binds it by roughly 0.13 eV. No negative state was found to be stable in the gap (though the crossing (+1/−1) lies only 0.30 eV inside the conduction band).", "Counting from the valence-band top, the study from r²SCAN's energies, in the same gap, has (+1/0) shallow, about 0.13 eV from the conduction-band bottom by a hydrogen-like model.", "At a charge of +1, it has 6 H at 2.03 Å."], "on_the_method": {"known_error": "This sort of defect wasn't checked systematically, but donors' levels deeper than 0.1 eV were 0.3 eV from measured ones on average, and anion vacancies' 0.5 eV."}}, "run_times": {"this_property": ["Our DFT code, r²SCAN single point (9 atoms, 5×5×5 k-mesh): 3 s on 4 vCPUs (Intel Xeon 6975P-C).", "Our DFT code, HSE06 single point with band energies (9 atoms, 4×4×4 k-mesh, bands at 1 k-point): 6 s on 16 vCPUs (Intel Xeon).", "Our DFT code, r²SCAN single point with band energies (9 atoms, 6×6×6 k-mesh, bands at 4 k-points): 5 s on 4 vCPUs (Intel Xeon).", "Our DFT code, r²SCAN DFPT Γ-point phonons, permittivity and Born charges with their ground state (9 atoms, 5×5×5 k-mesh, further k-points of its own for the field's response): 14 s on 4 vCPUs (Intel Xeon).", "pydefect, finite-size charge corrections, 9 runs: 2 to 3 s each on 4 vCPUs (AMD EPYC), summing to 20 s.", "Its runs, timed or not, include those on the perfect crystal, and the semilocal search for the defect's structures."]}}